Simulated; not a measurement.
{"formula": "Ag2SnSeS2", "space_group": "Cmc2_1", "property": "point defect", "of": {"defect": "S vacancy"}, "method": {"name": "DD-RSH-CAM supercell at one k-point, with the atoms held where r²SCAN+rVV10 left them after a search in PBEsol, and corrected for its size", "program": "VASP 6.6.1, with our DFT code for the band gap and the permittivities, and pydefect 0.10.1 for the correction", "known_error": "Seven anion vacancies' levels were 0.2 eV from measured ones on average."}, "notes": ["Those differ slightly, which adds to the error of any difference between the runs, and can by itself fail a check.", "The remaining notes are on the crystal's structure and ground state.", "r²SCAN+rVV10 puts Cu's and Ag's filled d levels too high, so such a compound's gap is typically 0.6 to 1.1 eV too narrow, and can close."], "caution": "Some of these results are doubtful; see the notes after them.", "values": {"host_band_gap_eV": 1.35, "stable_charges": [0], "further_charges_may_be_stable": true, "transition_levels": []}, "structure": {"cell": {"a": 12.276, "b": 7.176, "c": 6.844}, "sites": [["Ag", "8b", 0.174, 0.1447, 0], ["Sn", "4a", 0, 0.3287, 0.4623], ["Se", "4a", 0, 0.3275, 0.8449], ["S", "8b", 0.164, 0.1797, 0.3644]], "relaxed_in": "r²SCAN+rVV10", "starting_structure": "a calculated one from the Alexandria database"}, "ground_state": {"method": "r²SCAN+rVV10", "program": "our DFT code", "energy_above_hull_meV_per_atom": 40, "magnetic_order": "none"}, "repeats": [{"of": "the study of a defect in DD-RSH-CAM", "report": ["Our DFT code repeated one DD-RSH-CAM run for each charge that counts, on the structure that was picked from VASP's runs, with its own PAW files. Counting from the valence-band top, it has no level in the gap. VASP's values are in brackets. The gap, the step from the supercell's k-point to the true valence-band top and the permittivity weren't repeated. Our DFT code's orbitals weren't examined, so VASP's runs decide which states count.", "VASP finds no donor level, and the states that our DFT code repeated give none. VASP finds no acceptor level, and the states that our DFT code repeated give none."], "run_times": {"this_calculation": ["Our DFT code, DD-RSH-CAM single point, 2 runs (1 k-point): 3.7 min (47 atoms) and 4.8 min (48 atoms) on 16 vCPUs (Intel Xeon).", "Our DFT code, r²SCAN+rVV10 single point with band energies (12 atoms, 64 k-points, bands at 26 k-points): 50 s on 4 vCPUs (Intel Xeon).", "Together these used 2.3 vCPU-hours."]}}], "notes_on_the_results": {"notes": ["Charges from +2 to 0 were calculated, in a supercell of 48 atoms whose images lie 9.9 Å apart. There, at one mean-value k-point, away from Γ, VASP relaxed six defect structures with PBEsol, and then, with r²SCAN+rVV10, the best at each charge that the defect held. A relaxation stops, often at its first step in the second functional, once it is predicted to gain under 4 meV more in the first or 8 meV in the second, and that gain is counted. One that runs out of steps may have up to 50 meV left. The size correction (after Kumagai and Oba) uses a static permittivity of 9.7 to 12.4 by axis, from our DFT code's perturbation theory with r²SCAN. That functional gives this crystal a direct gap of only 0.46 eV, so the permittivity is a rough one, from a coarse k-mesh that avoids the points of high symmetry.", "VASP then ran DD-RSH-CAM on one of the defect's structures and on the perfect cell, with the atoms held. Those are the states that were stable in r²SCAN or might become so, and the hybrid hasn't tested any other charge. The valence-band top is the perfect cell's highest level, moved by r²SCAN's step from its k-point to the true top, and the gap of 1.4 eV is DD-RSH-CAM's by our DFT code. These values leave out spin–orbit coupling, which hardly changes the ground state's gap. DD-RSH-CAM's share of exact exchange falls from 100% at short range to 12% at long range, which is the inverse of the crystal's electronic permittivity, and is half way between at 0.4 Å.", "The defect is neutral at every Fermi level, with no level found in the gap. No positive state was found to be stable in the gap. No negative state was found to be stable in the gap.", "Counting from the valence-band top, the study from r²SCAN+rVV10's energies, in HSE06's gap of 1.0 eV, has no level in the gap.", "At a charge of 0, its nearest Sn (at first 2.38 Å away) moves about 0.55 Å inwards, and its 3 nearest Ag (at first 2.52 Å away) move about 0.8 Å outwards.", "No run was made at a negative charge, since the search stops where PBEsol shows no level of the defect's own for more electrons, so such a state isn't ruled out."]}, "run_times": {"this_property": ["Our DFT code, r²SCAN DFPT permittivity and Born charges with their ground state (12 atoms, 128 k-points, further k-points of its own for the field's response): 89 s on 16 vCPUs (AMD EPYC).", "Our DFT code, RPA@r²SCAN dielectric matrix at one q-point with its ground state (12 atoms, 4 k-points, 1,258 empty bands, 150 eV screening cutoff): 30 s on 16 vCPUs (AMD EPYC).", "Our DFT code, DD-RSH-CAM single point (12 atoms, 64 k-points): 2.0 min on 16 vCPUs (AMD EPYC).", "Our DFT code, DD-RSH-CAM's screened stand-in single point with band energies (12 atoms, 64 k-points, bands at 1 k-point): 3.3 min on 16 vCPUs (AMD EPYC).", "Our DFT code, r²SCAN single point, 2 runs (12 atoms): 15 s (36 k-points) and 34 s (128 k-points) on 4 vCPUs (AMD EPYC).", "Our DFT code, r²SCAN single point with band energies (12 atoms, 96 k-points, bands at 92 k-points): 16 s on 16 vCPUs (AMD EPYC).", "Our DFT code, r²SCAN single point with band energies (12 atoms, 96 k-points, bands at 4 k-points): 20 s on 4 vCPUs (AMD EPYC).", "Our DFT code, HSE06 single point with band energies (12 atoms, 64 k-points, bands at 1 k-point): 2.4 min on 16 vCPUs (Intel Xeon).", "Our DFT code, r²SCAN single point with band energies (12 atoms, 64 k-points, bands at 4 k-points): 34 s on 4 vCPUs (Intel Xeon).", "Our DFT code, r²SCAN DFPT permittivity and Born charges with their ground state (12 atoms, 36 k-points): 4.0 min on 16 vCPUs (Intel Xeon).", "Our DFT code, r²SCAN DFPT Γ-point phonons with their ground state (12 atoms, 36 k-points): 17 min on 16 vCPUs (Intel Xeon).", "pydefect, finite-size charge corrections, 3 runs: 2 to 3 s each on 4 vCPUs, summing to 7 s.", "Its runs, timed or not, include those on the perfect crystal, and the semilocal search for the defect's structures."]}}